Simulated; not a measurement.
{"formula": "KHBr", "space_group": "C2/m", "property": "Bader charges", "method": {"name": "r²SCAN+rVV10, with Bader's analysis of the density", "program": "our DFT code", "known_error": "In our tests on over 100 crystals, our DFT code's and VASP's mean charges of an element differed by 0.01 e in the median, and by about 0.3 e at most, in perchlorates, where our DFT code's match a calculation with all the electrons."}, "notes": ["A Bader charge is not an oxidation state: in a salt it's usually smaller, and in an alloy it also counts how the atoms share the space.", "Our own script averages the atoms' charges, and gives any maximum of the density on a bond between two like atoms of a non-metal or metalloid to those atoms.", "The remaining notes are on the crystal's structure and ground state.", "The gap in r²SCAN+rVV10 is typically 20 to 30% too narrow, by our tests."], "structure": {"cell": {"a": 8.694, "b": 6.055, "c": 6.513, "beta": 87.79}, "sites": [["K", "4i", 0.1909, 0, 0.2459], ["H", "4i", 0.4716, 0, 0.9582], ["Br", "4i", 0.1803, 0, 0.7441]], "relaxed_in": "r²SCAN+rVV10", "starting_structure": "a calculated one from the Alexandria database"}, "values": {"mean_charges_e": {"K": 0.85, "H": -0.02, "Br": -0.83}, "mean_basin_volumes_Å3": {"K": 22.5, "H": 9.6, "Br": 47.0}}, "ground_state": {"method": "r²SCAN+rVV10", "program": "our DFT code", "energy_above_hull_meV_per_atom": 45, "magnetic_order": "none"}, "notes_on_the_results": {"notes": ["The basins leave out 8% of the cell, where the density is under 0.001 electrons per bohr³."]}, "run_times": {"this_property": ["Our DFT code, r²SCAN+rVV10 single point with Bader charges (6 atoms, 216 k-points): 12 s on 4 vCPUs (Intel Xeon)."]}}